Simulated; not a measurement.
{"material": "amorphous Ti₀.₉Sc₀.₁O₁.₉₅ on monolayer MoTe₂", "family": "amorphous insulators on monolayer channels", "design": {"channel": "MoTe2", "host": "Ti", "guest": "Sc", "share": 0.1, "nitrogen": 0}, "what": "one periodic stack of amorphous Ti₀.₉Sc₀.₁O₁.₉₅ and monolayer MoTe₂, with two interfaces", "formula": "Mo12Sc4Ti40H8O90Te24", "method": "A stack is periodic, with one perfect trigonal prismatic sheet of 12 formula units between the two faces of a film of the insulator. The film was melted and quenched alone by the learned potential PET-MAD, with every mass set to 25 u, and four hydrogens on each face, which extra anions balance (two H₂O in an oxide). Restraints kept it within 21 Å, the anions apart, and each hydrogen on an anion near its face. That potential, with D3's dispersion, laid the sheet on the film and set the stack's height. Then r²SCAN+rVV10 relaxed its atoms for up to about eight steps at Γ, and r²SCAN at one other k-point lined up the sheet and the film's middle by the potentials at their atoms. The insulator's edges are medians over 6 cells of the glass alone, which PET-MAD quenched and r²SCAN relaxed. They are from PBE0 with 1/ε∞ of exact exchange, in one snapshot of PET-MAD's zero-point and 300 K vibrations. The sheet is cut from the 2H crystal, as r²SCAN+rVV10 relaxes that. Its edges are the free sheet's in HSE06, each moved as spin–orbit coupling moves r²SCAN's. The code is our DFT code, but for the crystal, the spin–orbit shifts and the glass's ε∞, which are VASP's.", "check_against_measurements": {"summary": "This method failed its check, against 20 barriers for holes by photoemission on MoS₂ and WS₂ of one or more layers. A change of insulator was 1.31 eV off (root mean square), where 0.5 was allowed and predicting no change gives 1.28. The values were 1.0 eV off, and the worst, one each of TiO₂ and ZnO, 2.5 eV. Three changes of channel on silica were 0.95 eV off, against 0.57. Six conduction edges by internal photoemission were from 0.4 eV too low to 1.4 eV too high. These figures are from before hydrogen was tethered to the anions in the melt. The channel's gap, which the barrier for electrons subtracts, is unchecked, as are the density, the permittivity and the bonds.", "properties": {}}, "caveats": ["The barriers rest on the dipoles of the film's faces, which the potential and the assumed amount of hydrogen set, and the standard errors leave that out. The potential feels no long-range field, and nothing keeps a film unpolarised. So a stack's barriers are for the film's middle, between faces whose own can differ by 2 eV. An insulator that is grown on a sheet may meet it quite differently, and its screening of the sheet's gap isn't included.", "A stack has a gap if r²SCAN gives it over 0.3 eV at its one k-point. The others are averaged in, and the mean is unsound if they are the majority.", "By our own rule, a cell is partly crystallised if its cations' strongest Bragg peak is over half a perfect crystal's. Glassy ones have 0.15 to 0.4 of it, and some lie between.", "The hybrid's gaps of these glasses can miss those of real films by about 2 eV either way. Silica's is 9.9 eV against a measured 8.9 (Afanas'ev and Stesmans, 2000).", "The quick quench leaves defects in some films, such as molecules of water, or silicon with under four anions."], "this_stack": {"electron_barrier_ev": -0.299, "hole_barrier_ev": 3.693, "r2scan_gap_at_one_k_point_ev": 0.612}, "mean_of_all_stacks": {"electron_barrier_ev": -0.042, "hole_barrier_ev": 3.437, "percent_with_a_gap": 100.0}, "partly_crystallised": false, "strongest_bragg_peak_of_the_cations": 0.224, "closest_pair_across_without_hydrogen": {"atoms": "Te–O", "angstrom": 2.96}, "hydrogens_on_no_anion": 0, "quench_ps": 14.7, "structure_from_learned_potential": {"lattice_angstrom": [[12.271, 0.0, 0.0], [-6.135, 10.627, 0.0], [0.0, 0.0, 20.986]], "sites_fractional": [["Mo", 0.1571, 0.656, 0.0832], ["Te", 0.8243, 0.3218, 0.9971], ["Te", 0.8231, 0.3224, 0.1692], ["Mo", 0.3241, 0.9898, 0.0822], ["Te", 0.9911, 0.6605, 0.0], ["Te", 0.9876, 0.6538, 0.1674], ["Mo", 0.1572, 0.1567, 0.0839], ["Te", 0.8244, 0.8241, 0.9981], ["Te", 0.8229, 0.8232, 0.1707], ["Mo", 0.3242, 0.4911, 0.0827], ["Te", 0.9887, 0.1543, 0.9992], ["Te", 0.9902, 0.156, 0.1697], ["Mo", 0.4932, 0.8235, 0.081], ["Te", 0.1557, 0.4891, 0.9981], ["Te", 0.1578, 0.4907, 0.1692], ["Mo", 0.4898, 0.323, 0.0831], ["Te", 0.1561, 0.9898, 0.9978], ["Te", 0.1588, 0.9907, 0.1693], ["Mo", 0.6579, 0.6572, 0.0835], ["Te", 0.3227, 0.3225, 0.9975], ["Te", 0.3238, 0.3256, 0.1685], ["Mo", 0.823, 0.989, 0.0844], ["Te", 0.4918, 0.6555, 0.9963], ["Te", 0.491, 0.6576, 0.1681], ["Mo", 0.6572, 0.1564, 0.0826], ["Te", 0.3235, 0.8222, 0.9963], ["Te", 0.3272, 0.822, 0.1656], ["Mo", 0.8227, 0.4876, 0.0826], ["Te", 0.4905, 0.1568, 0.9967], ["Te", 0.4899, 0.1564, 0.1679], ["Mo", 0.99, 0.8253, 0.0848], ["Te", 0.6573, 0.4893, 0.9977], ["Te", 0.6572, 0.4894, 0.1685], ["Mo", 0.99, 0.3226, 0.0841], ["Te", 0.6597, 0.991, 0.9967], ["Te", 0.6559, 0.9896, 0.1687], ["O", 0.5017, 0.0521, 0.7921], ["O", 0.1562, 0.7839, 0.2721], ["Ti", 0.8132, 0.2528, 0.6469], ["Sc", 0.6062, 0.8085, 0.6776], ["O", 0.6081, 0.5258, 0.8423], ["O", 0.3607, 0.4117, 0.3777], ["O", 0.7346, 0.7498, 0.3504], ["O", 0.0651, 0.1312, 0.6484], ["O", 0.7483, 0.1106, 0.8397], ["Ti", 0.073, 0.4053, 0.4878], ["O", 0.4517, 0.2727, 0.8115], ["O", 0.2012, 0.8991, 0.3816], ["O", 0.9561, 0.7182, 0.3583], ["O", 0.9298, 0.5166, 0.8789], ["Ti", 0.3199, 0.032, 0.6378], ["O", 0.1955, 0.7673, 0.5647], ["O", 0.3138, 0.3348, 0.5136], ["Ti", 0.4536, 0.4497, 0.448], ["O", 0.4735, 0.7236, 0.4184], ["O", 0.2157, 0.2835, 0.7662], ["O", 0.9344, 0.4301, 0.4635], ["O", 0.8999, 0.7434, 0.845], ["O", 0.1871, 0.6461, 0.6736], ["O", 0.609, 0.9952, 0.3783], ["O", 0.75, 0.6087, 0.6375], ["Ti", 0.2524, 0.2479, 0.3429], ["O", 0.1548, 0.9493, 0.6379], ["O", 0.3941, 0.7373, 0.5268], ["O", 0.3834, 0.1898, 0.6824], ["Ti", 0.172, 0.6277, 0.7679], ["O", 0.0249, 0.3219, 0.4], ["Ti", 0.6211, 0.3465, 0.4073], ["Ti", 0.9316, 0.6189, 0.8168], ["O", 0.2487, 0.1521, 0.4106], ["O", 0.5556, 0.8194, 0.3059], ["O", 0.1667, 0.4566, 0.7383], ["O", 0.0873, 0.1869, 0.3286], ["O", 0.4015, 0.9642, 0.5836], ["O", 0.5481, 0.5977, 0.5049], ["O", 0.1107, 0.3014, 0.8759], ["O", 0.8412, 0.4164, 0.6291], ["Ti", 0.2128, 0.4294, 0.8222], ["O", 0.69, 0.3293, 0.8214], ["Ti", 0.509, 0.0936, 0.5358], ["O", 0.9847, 0.0185, 0.4339], ["Ti", 0.7586, 0.0157, 0.5304], ["Ti", 0.9556, 0.9054, 0.4996], ["Ti", 0.6614, 0.1725, 0.7987], ["O", 0.7904, 0.2533, 0.355], ["O", 0.8942, 0.9972, 0.5531], ["O", 0.5423, 0.2193, 0.3566], ["Ti", 0.8303, 0.7992, 0.7853], ["O", 0.9318, 0.8361, 0.5881], ["Ti", 0.9302, 0.3944, 0.3775], ["O", 0.6954, 0.876, 0.4571], ["Ti", 0.2323, 0.8698, 0.4605], ["O", 0.1674, 0.1052, 0.5396], ["Ti", 0.7855, 0.66, 0.394], ["Ti", 0.0805, 0.2522, 0.7096], ["O", 0.4353, 0.6347, 0.7243], ["O", 0.3191, 0.9352, 0.7051], ["O", 0.4121, 0.9705, 0.3051], ["Ti", 0.9365, 0.9583, 0.644], ["Ti", 0.6192, 0.5561, 0.5819], ["O", 0.0969, 0.7294, 0.7908], ["Ti", 0.4048, 0.5173, 0.6597], ["Ti", 0.1438, 0.4855, 0.6422], ["O", 0.9963, 0.6977, 0.6662], ["O", 0.3298, 0.7632, 0.7856], ["O", 0.6192, 0.2062, 0.6025], ["Ti", 0.1199, 0.6973, 0.348], ["Ti", 0.3128, 0.202, 0.7607], ["O", 0.6359, 0.8683, 0.5713], ["O", 0.4727, 0.4536, 0.7343], ["O", 0.4516, 0.8343, 0.6623], ["Ti", 0.3137, 0.1782, 0.4939], ["O", 0.9535, 0.8756, 0.7224], ["Sc", 0.1251, 0.8774, 0.7305], ["O", 0.8306, 0.1253, 0.452], ["O", 0.3716, 0.0594, 0.4674], ["O", 0.5541, 0.6487, 0.6245], ["O", 0.4769, 0.4229, 0.6156], ["O", 0.6213, 0.5131, 0.409], ["Ti", 0.5529, 0.7553, 0.5025], ["O", 0.3814, 0.8677, 0.4352], ["Ti", 0.5072, 0.5824, 0.7856], ["O", 0.6091, 0.9193, 0.7538], ["Ti", 0.0371, 0.7553, 0.5788], ["O", 0.8015, 0.1491, 0.5855], ["O", 0.8285, 0.0124, 0.3375], ["Ti", 0.7848, 0.0288, 0.7763], ["O", 0.0231, 0.5338, 0.3265], ["Ti", 0.8454, 0.5554, 0.6777], ["O", 0.7978, 0.946, 0.6812], ["O", 0.6319, 0.3651, 0.6987], ["Ti", 0.699, 0.1397, 0.4211], ["O", 0.2864, 0.7057, 0.347], ["O", 0.3139, 0.5834, 0.6137], ["O", 0.8357, 0.7512, 0.4658], ["Ti", 0.4481, 0.8529, 0.351], ["O", 0.649, 0.4246, 0.5559], ["O", 0.1599, 0.5444, 0.8426], ["Ti", 0.4426, 0.9018, 0.7456], ["O", 0.6797, 0.2776, 0.4669], ["Ti", 0.5438, 0.3032, 0.6244], ["O", 0.1519, 0.6926, 0.4399], ["O", 0.4101, 0.176, 0.5691], ["O", 0.9531, 0.1554, 0.7598], ["O", 0.7925, 0.5698, 0.7602], ["O", 0.059, 0.2634, 0.5245], ["Sc", 0.818, 0.4327, 0.5343], ["Ti", 0.6049, 0.3969, 0.783], ["Ti", 0.3217, 0.7491, 0.6053], ["O", 0.3171, 0.1758, 0.2954], ["O", 0.0725, 0.4783, 0.5663], ["O", 0.9677, 0.5137, 0.7489], ["Ti", 0.1697, 0.2469, 0.5701], ["O", 0.2059, 0.0437, 0.7764], ["O", 0.8247, 0.9296, 0.8226], ["O", 0.2248, 0.3658, 0.6399], ["O", 0.923, 0.6154, 0.5423], ["Ti", 0.3072, 0.6805, 0.4427], ["Sc", 0.3547, 0.0805, 0.3626], ["O", 0.089, 0.8713, 0.5007], ["O", 0.6135, 0.0474, 0.5008], ["O", 0.7412, 0.1778, 0.722], ["O", 0.3766, 0.5172, 0.845], ["Ti", 0.6877, 0.8727, 0.364], ["O", 0.2309, 0.5128, 0.4625], ["O", 0.9869, 0.3184, 0.6648], ["O", 0.7911, 0.478, 0.3709], ["O", 0.4759, 0.3131, 0.4561], ["Ti", 0.9576, 0.126, 0.3876], ["O", 0.6667, 0.7188, 0.757], ["H", 0.4861, 0.0322, 0.2824], ["H", 0.9981, 0.8088, 0.3535], ["H", 0.7987, 0.4812, 0.325], ["H", 0.232, 0.8649, 0.2754], ["H", 0.9325, 0.4263, 0.7605], ["H", 0.0562, 0.2206, 0.8564], ["H", 0.0034, 0.5054, 0.8764], ["H", 0.5571, 0.4828, 0.8791]]}, "structure_after_r2scan": {"lattice_angstrom": [[12.271, 0.0, 0.0], [-6.135, 10.627, 0.0], [0.0, 0.0, 20.986]], "sites_fractional": [["Mo", 0.1474, 0.6454, 0.0845], ["Te", 0.8136, 0.3117, 0.9962], ["Te", 0.8123, 0.3117, 0.1694], ["Mo", 0.311, 0.9764, 0.0837], ["Te", 0.9801, 0.6512, 0.002], ["Te", 0.9748, 0.642, 0.1679], ["Mo", 0.1481, 0.1471, 0.0845], ["Te", 0.8131, 0.8128, 0.9984], ["Te", 0.8108, 0.8125, 0.1722], ["Mo", 0.3116, 0.4785, 0.0831], ["Te", 0.9776, 0.1433, 0.0001], ["Te", 0.9781, 0.1456, 0.1693], ["Mo", 0.4826, 0.8141, 0.082], ["Te", 0.1453, 0.4803, 0.9986], ["Te", 0.1463, 0.4788, 0.1704], ["Mo", 0.478, 0.3138, 0.0845], ["Te", 0.145, 0.9792, 0.9985], ["Te", 0.1475, 0.9814, 0.1705], ["Mo", 0.6487, 0.6457, 0.0845], ["Te", 0.3125, 0.3122, 0.9976], ["Te", 0.3119, 0.3155, 0.1702], ["Mo", 0.8096, 0.9761, 0.0847], ["Te", 0.4819, 0.6454, 0.9979], ["Te", 0.4798, 0.6459, 0.1684], ["Mo", 0.649, 0.1458, 0.0822], ["Te", 0.3124, 0.8112, 0.997], ["Te", 0.3167, 0.81, 0.1673], ["Mo", 0.8091, 0.4748, 0.0827], ["Te", 0.4785, 0.1456, 0.9985], ["Te", 0.4813, 0.1454, 0.1671], ["Mo", 0.9784, 0.8168, 0.0862], ["Te", 0.6444, 0.4777, 0.9984], ["Te", 0.6465, 0.4781, 0.1704], ["Mo", 0.9792, 0.3138, 0.0838], ["Te", 0.648, 0.9791, 0.9961], ["Te", 0.6454, 0.9802, 0.1693], ["O", 0.5019, 0.0546, 0.7914], ["O", 0.1458, 0.7792, 0.2748], ["Ti", 0.813, 0.2561, 0.6471], ["Sc", 0.6083, 0.8132, 0.6752], ["O", 0.6141, 0.5367, 0.8379], ["O", 0.3696, 0.4119, 0.3808], ["O", 0.7331, 0.7466, 0.3545], ["O", 0.0692, 0.1386, 0.6483], ["O", 0.7474, 0.113, 0.8392], ["Ti", 0.0784, 0.4086, 0.484], ["O", 0.453, 0.2791, 0.8104], ["O", 0.2011, 0.9029, 0.3814], ["O", 0.9524, 0.7086, 0.3643], ["O", 0.926, 0.5175, 0.8766], ["Ti", 0.3237, 0.0354, 0.6417], ["O", 0.1968, 0.7713, 0.5642], ["O", 0.3226, 0.3367, 0.5139], ["Ti", 0.4619, 0.4463, 0.4504], ["O", 0.4791, 0.7264, 0.4199], ["O", 0.2186, 0.2896, 0.7644], ["O", 0.9537, 0.4494, 0.456], ["O", 0.9041, 0.7509, 0.8393], ["O", 0.1861, 0.6487, 0.6715], ["O", 0.6089, 0.9856, 0.3773], ["O", 0.752, 0.6207, 0.639], ["Ti", 0.2626, 0.249, 0.3445], ["O", 0.1588, 0.9501, 0.6382], ["O", 0.3997, 0.7468, 0.5267], ["O", 0.3816, 0.1926, 0.6833], ["Ti", 0.1727, 0.628, 0.7673], ["O", 0.0306, 0.3219, 0.4009], ["Ti", 0.6358, 0.3457, 0.4128], ["Ti", 0.9348, 0.6234, 0.8155], ["O", 0.2511, 0.1501, 0.4126], ["O", 0.5545, 0.8131, 0.3049], ["O", 0.1668, 0.459, 0.7361], ["O", 0.0958, 0.1854, 0.3308], ["O", 0.4029, 0.9632, 0.5886], ["O", 0.5554, 0.5997, 0.502], ["O", 0.12, 0.3049, 0.8774], ["O", 0.8405, 0.4192, 0.6322], ["Ti", 0.2131, 0.4304, 0.8217], ["O", 0.691, 0.3324, 0.8201], ["Ti", 0.5067, 0.091, 0.5399], ["O", 0.9869, 0.0259, 0.4355], ["Ti", 0.7633, 0.0279, 0.5267], ["Ti", 0.959, 0.9145, 0.501], ["Ti", 0.6613, 0.1755, 0.7985], ["O", 0.8044, 0.2377, 0.3505], ["O", 0.8948, 0.0053, 0.5537], ["O", 0.5633, 0.1886, 0.3774], ["Ti", 0.8321, 0.8073, 0.7824], ["O", 0.9385, 0.8484, 0.5896], ["Ti", 0.9324, 0.3915, 0.3728], ["O", 0.697, 0.8791, 0.4583], ["Ti", 0.2275, 0.8672, 0.4589], ["O", 0.1692, 0.1069, 0.5409], ["Ti", 0.7891, 0.6654, 0.3994], ["Ti", 0.0818, 0.2588, 0.7099], ["O", 0.4378, 0.6398, 0.7193], ["O", 0.318, 0.9349, 0.7078], ["O", 0.4106, 0.9694, 0.3041], ["Ti", 0.9374, 0.9694, 0.6441], ["Ti", 0.6286, 0.5618, 0.5799], ["O", 0.1008, 0.7328, 0.7903], ["Ti", 0.4095, 0.5226, 0.6561], ["Ti", 0.1419, 0.4892, 0.64], ["O", 0.9996, 0.7071, 0.6683], ["O", 0.3324, 0.761, 0.7857], ["O", 0.6174, 0.2026, 0.6055], ["Ti", 0.1237, 0.691, 0.3477], ["Ti", 0.3128, 0.2056, 0.7612], ["O", 0.6383, 0.88, 0.571], ["O", 0.4746, 0.4609, 0.7305], ["O", 0.4515, 0.8357, 0.6635], ["Ti", 0.3142, 0.1756, 0.4948], ["O", 0.9571, 0.8872, 0.7207], ["Sc", 0.1248, 0.8813, 0.7328], ["O", 0.8285, 0.1256, 0.4502], ["O", 0.3661, 0.0524, 0.4729], ["O", 0.5531, 0.6555, 0.6169], ["O", 0.4843, 0.4294, 0.6132], ["O", 0.638, 0.5097, 0.4147], ["Ti", 0.5592, 0.7598, 0.5057], ["O", 0.3814, 0.8704, 0.4307], ["Ti", 0.5092, 0.5883, 0.7826], ["O", 0.6088, 0.9189, 0.754], ["Ti", 0.0447, 0.7692, 0.5816], ["O", 0.8074, 0.1648, 0.5808], ["O", 0.8296, 0.0065, 0.3375], ["Ti", 0.7847, 0.0342, 0.7755], ["O", 0.0325, 0.5291, 0.3236], ["Ti", 0.8483, 0.5631, 0.6762], ["O", 0.7976, 0.9561, 0.6805], ["O", 0.6299, 0.3683, 0.6986], ["Ti", 0.6905, 0.1376, 0.4131], ["O", 0.2882, 0.7012, 0.3466], ["O", 0.3096, 0.5859, 0.6097], ["O", 0.8355, 0.7591, 0.4709], ["Ti", 0.447, 0.8506, 0.345], ["O", 0.6619, 0.4309, 0.5588], ["O", 0.1566, 0.5433, 0.8406], ["Ti", 0.4438, 0.9017, 0.7472], ["O", 0.7159, 0.3066, 0.4697], ["Ti", 0.5518, 0.3106, 0.6223], ["O", 0.1549, 0.6938, 0.4398], ["O", 0.415, 0.1797, 0.5703], ["O", 0.9557, 0.1616, 0.76], ["O", 0.7952, 0.5706, 0.758], ["O", 0.0671, 0.268, 0.5234], ["Sc", 0.8511, 0.4473, 0.5352], ["Ti", 0.6071, 0.4019, 0.7831], ["Ti", 0.3231, 0.7539, 0.6054], ["O", 0.3448, 0.1866, 0.3031], ["O", 0.0551, 0.4717, 0.5649], ["O", 0.9724, 0.5194, 0.7471], ["Ti", 0.1755, 0.2524, 0.5701], ["O", 0.2054, 0.0477, 0.7774], ["O", 0.8243, 0.9342, 0.8209], ["O", 0.2296, 0.3724, 0.6382], ["O", 0.9272, 0.6258, 0.5472], ["Ti", 0.3177, 0.6889, 0.4429], ["Sc", 0.3665, 0.0791, 0.3672], ["O", 0.0894, 0.8744, 0.5009], ["O", 0.6142, 0.059, 0.4968], ["O", 0.7407, 0.1758, 0.7218], ["O", 0.3776, 0.5231, 0.8404], ["Ti", 0.6862, 0.8713, 0.3644], ["O", 0.2363, 0.5196, 0.465], ["O", 0.9871, 0.3219, 0.6649], ["O", 0.7917, 0.4508, 0.3622], ["O", 0.4811, 0.3056, 0.4549], ["Ti", 0.9582, 0.1283, 0.3852], ["O", 0.6692, 0.7246, 0.7513], ["H", 0.4668, 0.0233, 0.2705], ["H", 0.9931, 0.7962, 0.3512], ["H", 0.7903, 0.4709, 0.3177], ["H", 0.2057, 0.8682, 0.2765], ["H", 0.9347, 0.4323, 0.7599], ["H", 0.0536, 0.2226, 0.864], ["H", 0.9997, 0.5065, 0.8798], ["H", 0.583, 0.5077, 0.8808]]}, "definitions": "The barrier for holes is the channel's valence edge less the insulator's, and that for electrons is the insulator's conduction edge less the channel's. By our own rule, the glass's valence edge passes over one filled level for every 20 anions, which in oxides usually puts it 0.2 to 0.7 eV under the highest, and with nitrogen can put it further. Its conduction edge passes over up to as many empty levels that are spread over fewer than ten atoms.", "run_times": ["r²SCAN and HSE06 on the channel in our DFT code, 2 runs (3 to 12 atoms): 17 to 235 s each on 16 vCPUs (AMD EPYC, Intel Xeon).", "melt, quench and vibrations of the glass with PET-MAD, 6 runs (106 atoms): 1,578 to 1,669 s each on 4 vCPUs (AMD EPYC).", "r²SCAN relaxation of the glass in our DFT code, 6 runs (106 atoms): 140 to 824 s each on 16 vCPUs (AMD EPYC, Intel Xeon).", "levels of the glass in our DFT code, once with HSE06 and twice with dielectric-dependent PBE0, 6 runs (106 atoms): 296 to 1,146 s each on 16 vCPUs (AMD EPYC, Intel Xeon).", "melt and quench of the film with PET-MAD, 16 runs (142 atoms): 2,357 to 2,629 s each on 4 vCPUs (AMD EPYC).", "relaxation of the sheet on the film with PET-MAD and D3, 16 runs (178 atoms): 310 to 706 s each on 4 vCPUs (AMD EPYC, Intel Xeon).", "r²SCAN+rVV10 relaxation of the stack in our DFT code, 16 runs (178 atoms): 113 to 426 s each on 16 vCPUs (AMD EPYC, Intel Xeon)."]}